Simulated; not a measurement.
{"formula": "ScZr2Ga", "space_group": "P4/mmm", "property": "magnetic ground state among collinear orders", "method": {"name": "r²SCAN", "program": "dft", "known_error": "On metals with no moment on V to Ni or in an f shell in our tests, it told rightly whether a magnet has a net moment or is an antiferromagnet in 4 of 7, gave moments to 7 of 18 that have no magnetic order, and made weak magnets' moments several times too large. Its competing phases and elements may have used any of our builds. Put on one zero, their energies agreed within 0.13 meV per atom in nine of ten, but about one magnetic run in fifty ended in another state."}, "notes": ["The moments are spins alone, and a site's is that within a sphere whose radius is about 0.4 of its atom's shortest bond."], "caution": "Some of these results are doubtful; see the notes after them.", "values": {"magnetic_order": "antiferromagnetic", "kind_of_order_is_decided_in_this_method": false, "net_moment_μB_per_formula_unit": 0.0, "site_moments_μB": {"Zr": [0.25, -0.25]}, "list_of_orders": [{"order": "the ground state's order (spins opposed in all of the Zr–Zr pairs at 3.06 Å)", "energy_meV_per_magnetic_atom": -0.6}, {"order": "no moments", "energy_meV_per_magnetic_atom": 0}]}, "structure": {"cell": {"a": 4.332, "c": 4.361}, "sites": [["Sc", "1a", 0, 0, 0], ["Zr", "2e", 0, 0.5, 0.5], ["Ga", "1c", 0.5, 0.5, 0]], "relaxed_in": "r²SCAN", "starting_structure": "a calculated one from the Alexandria database"}, "ground_state": {"method": "r²SCAN", "program": "dft", "energy_above_hull_meV_per_atom": 83}, "notes_on_the_results": {"notes": ["By their coarse meshes of k-points, the list's energies can be several meV off.", "The magnetic order is undecided, since the lowest states are too close to rank with confidence. The values are for one of them. Spins are opposed in all of the Zr–Zr pairs at 3.06 Å and in none at 4.33 Å. DFT often gives a metal weak moments that the real one lacks, so this one's may not be real.", "This is the lowest state found from eight collinear starts. The list's distances and energies, per Zr, are from rougher runs with fewer k-points, on the structure relaxed from parallel spins. With the full k-points, and relaxed only where that promised a gain, this state lies 1.7 meV per Zr below the state without moments. Relaxing this order promised next to no gain, so its structure is the one to which the parallel start relaxed."]}}